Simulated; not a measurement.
{"material": "Fd-3m Ti₂C(100) on Pm-3m CuAu₃(100)", "family": "joints between two conductors", "design": {"substrate": "CuAu3", "film": "Ti2C", "fit": 1}, "method": "One abrupt interface between two stoichiometric slabs in vacuum, at 0 K, with the film strained to the substrate. Indices are on the axes of each space group's standard setting. Each crystal was relaxed beforehand in r²SCAN+rVV10 in VASP. The learned potential PET-MAD ranked its faces and endings, and with D3 chose the arrangement, and but for magnetic metals and some other magnets set the film's thinning and inner displacements and each slab's far face, which DFT holds as they are. r²SCAN+rVV10 in our DFT code (PAW, 480 eV, dipole correction) relaxed up to 6 Å on each side of the interface, and the same atoms of each slab alone, for up to three pairs of endings. The values are those of the pair with the highest work of separation less the cost of its two cuts, which is the potential's less what the bare slabs gain in DFT.", "check_against_measurements": {"summary": "The works were compared with published values for 30 pairs. The 6 pairs of solid elements, whose values rest on estimated surface energies, were 0.27 J/m² off (root mean square), but the 24 of a metal on a carbide, nitride or boride, mostly measured as liquid drops and then raised by 28% (the median by which the solid metals' calculated surface energies exceed their liquids' measured surface tensions), were 1.3 J/m² too high on average, and their differences hardly beat predicting none (1.15 against 1.26 J/m²). The work functions of 41 faces, nearly all of elements, were 0.31 eV off, and 0.11 eV too low on average. Works between other compounds, and the distance, are unchecked. About a fifth of the library was added after this comparison: most of its magnets, ordered alloys and semimetals, every crystal of over 24 atoms, and those with Pr, Nd or a noble gas.", "properties": {"work of separation": {"bar": "missed, with an error in a change of 1.18 J/m², against a bar of 0.45 and 1.44 for predicting no change", "least_change_taken_as_resolved": "1.45 J/m²"}, "contact potential": {"bar": "missed, with an error in a change of 0.41 eV, against a bar of 0.30 and 0.82 for predicting no change", "least_change_taken_as_resolved": "0.45 eV"}}}, "warnings": ["Nothing tests how far the two crystals would react in time, or whether this interface could be grown. Other faces, endings or oxygen contents can give very different values."], "caution": "Some of these results are doubtful; see the notes after them.", "substrate": {"formula": "CuAu3", "space_group": "Pm-3m", "lattice_lengths_A": [3.999, 3.999, 3.999], "face": "(100)", "cells_in_the_ending": 1, "outer_planes_before_relaxing": "CuAu, Au₂ at 2.0 Å", "on_the_relaxed_bare_face": "each element's outermost atom lies at a depth of 0.0 Å for Au and 0.2 Å for Cu", "bare_work_function_eV": 4.95}, "film": {"formula": "Ti2C", "space_group": "Fd-3m", "lattice_lengths_A": [8.612, 8.612, 8.612], "face": "(100)", "cells_in_the_ending": 1, "outer_planes_before_relaxing": "Ti₄C₂, Ti₄C₂ at 2.2 Å", "on_the_relaxed_bare_face": "each element's outermost atom lies at a depth of 0.0 Å for C and 0.1 Å for Ti", "note": "The lattice lengths are the unstrained crystal's, and the bare levels the strained film's.", "bare_work_function_eV": 3.75}, "fit": "2 cells of Ti₂C(100) on 5 of CuAu₃(100), with [010] along [012], in 80.0 Å² and 132 atoms; the film is strained by +3.8% and +3.8% in the plane and −5.7% along its normal", "values": {"work_of_separation_J_per_m2": 3.33, "shortest_distance_across_A": 1.93, "contact_potential_eV": -1.2}, "standard_errors": {}, "definitions": {"work_of_separation_J_per_m2": "The energy to part the interface into two relaxed slabs, with the film still strained.", "shortest_distance_across_A": "The shortest distance between an atom of the substrate and one of the film.", "contact_potential_eV": "The film's work function less the substrate's, on the bare faces that join."}, "search": ["the learned potential PET-MAD, with D3's dispersion, relaxed 32 placings of 2 pairs of endings, and has a work of separation of 3.66 J/m² for this one", "CuAu₃ ends, before relaxing and in one cell of its face, in CuAu, Au₂ at 2.0 Å", "Ti₂C ends, before relaxing and in one cell of its face, in Ti₄C₂, Ti₄C₂ at 2.2 Å"], "other_endings": ["in the same DFT with CuAu₃ ending in Au₂, CuAu at 2.0 Å, which ranks 0.28 J/m² behind: contact potential −1.31 eV and work of separation 3.05 J/m², with a bare work function of 5.06 eV for CuAu₃ and C–Au nearest across (its joined cell's furthest atom, of Au, moved 1.60 Å; less sure, for a rearranged joined cell)"], "bonding": "shortest distance across 1.93 Å (C–Cu, the film's atom first); contacts within 1.17 times their covalent radii and 0.7 Å of both atoms' shortest: C–Cu 2.5 per nm² at 1.93–1.94 Å, C–Au 2.5 per nm² at 2.16–2.22 Å, Ti–Cu 8.8 per nm² at 2.58–3.19 Å, Ti–Au 20.0 per nm² at 2.61–3.28 Å", "structure": {"cell_A": [[3.999, 7.998, 0.0], [-7.998, 3.999, 0.0], [0.0, 0.0, 35.84]], "symbols": "Au Au Cu Au Au Au Cu Au Au Au Cu Au Au Au Cu Au Au Au Cu Au Au Au Cu Au Au Au Cu Au Au Au Cu Au Au Au Cu Au Au Au Cu Au Au Au Cu Au Au Au Cu Au Au Au Cu Au Au Au Cu Au Au Au Cu Au Ti Ti C C Ti Ti Ti Ti C C Ti Ti Ti Ti C C Ti Ti Ti Ti C C Ti Ti Ti Ti C C Ti Ti Ti Ti C C Ti Ti Ti Ti C C Ti Ti Ti Ti C C Ti Ti Ti Ti C C Ti Ti Ti Ti C C Ti Ti Ti Ti C C Ti Ti Ti Ti C C Ti Ti", "substrate_atoms": 60, "positions_from_the_learned_potential_A": [[-4.0, 6.0, 6.87], [-2.0, 4.0, 6.87], [-4.0, 4.0, 8.81], [-2.0, 6.0, 8.85], [-4.0, 6.0, 10.84], [-2.0, 4.0, 10.84], [-3.96, 3.98, 12.81], [-1.97, 6.1, 12.87], [-4.08, 5.95, 14.67], [-2.13, 4.01, 14.77], [-4.9, 3.17, 17.77], [-2.27, 6.46, 16.7], [-4.0, 9.99, 6.87], [-2.0, 7.99, 6.87], [-4.0, 8.0, 8.81], [-2.0, 9.99, 8.85], [-4.0, 10.0, 10.84], [-2.0, 8.0, 10.84], [-3.93, 8.05, 12.86], [-1.88, 10.11, 12.88], [-3.96, 10.05, 14.76], [-1.63, 8.4, 14.93], [-4.21, 8.03, 16.34], [-3.76, 10.18, 17.58], [0.0, 2.0, 6.87], [-6.0, 4.0, 6.87], [-0.0, 0.0, 8.81], [-6.0, 6.0, 8.85], [0.0, 2.0, 10.84], [-6.0, 4.0, 10.84], [-4.03, 11.88, 12.72], [-6.02, 5.91, 12.78], [0.17, 1.43, 14.75], [-5.69, 3.59, 15.3], [-1.06, 1.15, 16.99], [-5.88, 5.93, 16.82], [0.0, 6.0, 6.87], [-6.0, 7.99, 6.87], [-0.0, 4.0, 8.81], [2.0, 6.0, 8.85], [0.0, 6.0, 10.84], [-6.0, 8.0, 10.84], [-0.09, 3.97, 12.87], [1.94, 6.0, 12.84], [-0.07, 5.96, 14.98], [1.91, 3.97, 14.65], [-0.07, 3.49, 16.2], [1.4, 5.13, 17.5], [0.0, 9.99, 6.87], [2.0, 7.99, 6.87], [-0.0, 8.0, 8.81], [-2.0, 2.0, 8.85], [-4.0, 2.0, 10.84], [2.0, 8.0, 10.84], [0.02, 8.02, 12.84], [-2.03, 1.96, 12.94], [-3.51, 1.99, 16.03], [1.93, 7.86, 14.93], [0.31, 7.62, 16.98], [-2.09, 3.89, 17.7], [1.0, 4.97, 28.65], [-3.67, 10.07, 28.66], [-0.83, 6.01, 28.97], [-1.84, 9.03, 28.97], [-0.68, 1.07, 28.89], [0.01, 7.96, 28.89], [-1.79, 8.88, 26.78], [-0.88, 6.15, 26.78], [0.15, 8.01, 26.87], [-0.82, 1.02, 26.87], [2.11, 7.16, 26.94], [-2.79, 1.88, 26.94], [-0.98, 0.97, 24.81], [0.31, 8.07, 24.81], [-2.84, 2.02, 24.88], [2.16, 7.02, 24.88], [1.31, 5.07, 24.94], [-3.98, 9.97, 24.94], [2.21, 6.87, 22.82], [-2.89, 2.17, 22.82], [-1.84, 4.02, 22.89], [-4.84, 3.02, 22.88], [-1.88, 9.16, 22.94], [-0.79, 5.87, 22.98], [-4.99, 2.97, 20.82], [-1.7, 4.06, 20.85], [-0.84, 6.01, 20.93], [-1.83, 9.02, 20.85], [-0.71, 1.09, 21.0], [0.02, 7.96, 20.98], [0.21, 2.89, 18.87], [-0.84, 6.11, 18.91], [0.19, 7.95, 18.9], [-0.88, 1.04, 18.93], [2.15, 7.18, 19.11], [-2.86, 1.8, 19.02], [-5.0, 2.97, 28.65], [-1.67, 4.08, 28.66], [-6.83, 4.01, 28.97], [0.16, 3.03, 28.97], [-2.68, 7.07, 28.89], [-5.99, 5.96, 28.89], [0.21, 2.89, 26.78], [-6.88, 4.15, 26.78], [-5.85, 6.01, 26.87], [-2.82, 7.02, 26.87], [-3.88, 5.16, 26.94], [-4.79, 7.87, 26.94], [-2.98, 6.97, 24.81], [-5.69, 6.07, 24.81], [-4.84, 8.02, 24.88], [-3.83, 5.02, 24.88], [-4.69, 3.07, 24.94], [-1.98, 3.97, 24.94], [-3.79, 4.87, 22.81], [-4.88, 8.17, 22.82], [-3.83, 10.01, 22.88], [1.17, 5.02, 22.89], [0.11, 3.17, 22.98], [-6.78, 3.87, 22.97], [1.02, 4.97, 20.86], [-3.68, 10.07, 20.83], [-6.84, 4.04, 20.91], [0.15, 3.03, 20.91], [-2.68, 7.07, 20.98], [-5.99, 6.0, 21.03], [-1.75, 8.78, 18.8], [-6.91, 4.28, 18.9], [-5.81, 6.1, 18.98], [-2.86, 6.99, 18.88], [-3.92, 5.21, 19.12], [-4.74, 7.9, 19.02]], "relaxed_positions_A": [[-4.0, 6.0, 6.87], [-2.0, 4.0, 6.87], [-4.0, 4.0, 8.81], [-2.0, 6.0, 8.85], [-4.0, 6.0, 10.84], [-2.0, 4.0, 10.84], [-3.96, 3.96, 12.82], [-1.97, 6.17, 12.9], [-4.1, 6.02, 14.68], [-2.14, 4.09, 14.78], [-4.9, 3.14, 17.74], [-2.39, 6.54, 16.8], [-4.0, 9.99, 6.87], [-2.0, 7.99, 6.87], [-4.0, 8.0, 8.81], [-2.0, 9.99, 8.85], [-4.0, 10.0, 10.84], [-2.0, 8.0, 10.84], [-3.94, 8.09, 12.89], [-1.87, 10.04, 12.87], [-3.9, 10.1, 14.77], [-1.58, 8.51, 15.11], [-4.35, 8.06, 16.29], [-3.76, 10.16, 17.57], [0.0, 2.0, 6.87], [-6.0, 4.0, 6.87], [-0.0, 0.0, 8.81], [-6.0, 6.0, 8.85], [0.0, 2.0, 10.84], [-6.0, 4.0, 10.84], [-4.06, 11.88, 12.69], [-6.02, 5.91, 12.78], [0.25, 1.27, 14.79], [-5.51, 3.57, 15.22], [-0.95, 1.09, 17.04], [-5.87, 5.86, 16.84], [0.0, 6.0, 6.87], [-6.0, 7.99, 6.87], [-0.0, 4.0, 8.81], [2.0, 6.0, 8.85], [0.0, 6.0, 10.84], [-6.0, 8.0, 10.84], [-0.16, 4.03, 12.84], [1.93, 6.02, 12.86], [-0.13, 5.99, 15.06], [1.8, 3.95, 14.61], [-0.09, 3.36, 16.18], [1.33, 5.11, 17.48], [0.0, 9.99, 6.87], [2.0, 7.99, 6.87], [-0.0, 8.0, 8.81], [-2.0, 2.0, 8.85], [-4.0, 2.0, 10.84], [2.0, 8.0, 10.84], [0.04, 8.02, 12.94], [-1.99, 1.93, 13.01], [-3.34, 2.0, 16.05], [1.93, 7.81, 15.02], [0.22, 7.67, 17.02], [-2.04, 3.92, 17.69], [1.0, 4.97, 28.8], [-3.67, 10.07, 28.8], [-0.83, 6.01, 29.11], [-1.84, 9.03, 29.11], [-0.68, 1.07, 29.04], [0.01, 7.96, 29.03], [-1.79, 8.88, 26.93], [-0.88, 6.15, 26.93], [0.15, 8.01, 27.02], [-0.82, 1.02, 27.02], [2.12, 7.16, 27.09], [-2.78, 1.88, 27.09], [-0.97, 0.97, 24.95], [0.31, 8.07, 24.95], [-2.83, 2.02, 25.03], [2.17, 7.02, 25.03], [1.31, 5.07, 25.09], [-3.98, 9.97, 25.09], [2.22, 6.88, 22.96], [-2.89, 2.17, 22.96], [-1.84, 4.02, 23.01], [-4.83, 3.02, 23.0], [-1.88, 9.16, 23.03], [-0.79, 5.88, 23.06], [-4.98, 2.97, 20.92], [-1.7, 4.06, 20.95], [-0.84, 6.01, 21.0], [-1.83, 9.01, 20.94], [-0.71, 1.08, 21.03], [0.03, 7.96, 21.02], [0.22, 2.9, 18.92], [-0.83, 6.11, 18.96], [0.2, 7.97, 18.94], [-0.88, 1.02, 18.96], [2.14, 7.15, 19.08], [-2.84, 1.81, 19.01], [-4.99, 2.97, 28.8], [-1.67, 4.08, 28.8], [-6.83, 4.01, 29.11], [0.16, 3.03, 29.11], [-2.68, 7.07, 29.04], [-5.99, 5.96, 29.03], [0.21, 2.89, 26.93], [-6.88, 4.15, 26.93], [-5.85, 6.01, 27.02], [-2.82, 7.02, 27.02], [-3.88, 5.16, 27.09], [-4.78, 7.87, 27.09], [-2.97, 6.97, 24.95], [-5.69, 6.07, 24.95], [-4.83, 8.02, 25.03], [-3.83, 5.02, 25.03], [-4.69, 3.07, 25.09], [-1.98, 3.97, 25.09], [-3.79, 4.88, 22.96], [-4.87, 8.16, 22.97], [-3.83, 10.02, 23.0], [1.17, 5.02, 23.01], [0.12, 3.16, 23.06], [-6.78, 3.87, 23.05], [1.03, 4.97, 20.96], [-3.68, 10.07, 20.93], [-6.83, 4.04, 20.99], [0.16, 3.02, 20.98], [-2.69, 7.06, 21.01], [-5.97, 6.0, 21.05], [-1.76, 8.82, 18.87], [-6.89, 4.24, 18.96], [-5.8, 6.09, 18.98], [-2.86, 7.0, 18.91], [-3.91, 5.2, 19.1], [-4.75, 7.9, 19.01]], "largest_force_eV_per_A": 0.026}, "notes_on_the_results": {"warnings": ["The joined cell has rearranged, moving an atom of Au in CuAu₃ by 2.1 Å, and another search could end elsewhere."]}, "run_times": ["structure search with the learned potential PET-MAD and D3 (132 atoms): 236 s on 16 vCPUs (AMD EPYC).", "r²SCAN+rVV10 relaxation of a slab in our DFT code, 5 runs (60 to 132 atoms): 31 to 325 s each on 16 vCPUs (AMD EPYC, Intel Xeon).", "r²SCAN+rVV10 single point of a slab in our DFT code, 5 runs (60 to 132 atoms): 38 to 436 s each on 16 vCPUs (AMD EPYC, Intel Xeon)."]}